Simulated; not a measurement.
{"formula": "NaAgCdS2", "space_group": "P3m1", "property": "effective masses", "method": {"name": "r²SCAN without spin–orbit coupling or phonons, as the bare bands' conductivity masses, averaged over each edge's carriers at 300 K", "program": "The DFT code and BoltzTraP2 26.3.1"}, "notes": ["A carrier's mass is the harmonic mean over directions.", "The distance to the next band is the least at one k-point, among the states within 0.1 eV of the edge.", "Spin–orbit coupling splits a degenerate valence top, and can make the holes' density-of-states mass lighter.", "The remaining notes are on the crystal's structure and ground state.", "r²SCAN puts Cu's and Ag's filled d levels too high, so such a compound's gap is typically 0.6 to 1.1 eV too narrow, and can close."], "caution": "Some of these results are doubtful; see the notes after them.", "structure": {"cell": {"a": 4.231, "c": 7.03}, "sites": [["Na", "1a", 0, 0, 0], ["Ag", "1b", "1/3", "2/3", 0.3067], ["Cd", "1c", "2/3", "1/3", 0.6017], ["S", "1b", "1/3", "2/3", 0.7413], ["S", "1c", "2/3", "1/3", 0.2335]], "relaxed_in": "r²SCAN", "starting_structure": "a calculated one, made by putting other elements into a structure from the Materials Project or the Crystallography Open Database and relaxing it with the learned potential PET-OMat"}, "values": {"electron_mass_mₑ": 0.18, "electron_masses_by_direction_mₑ": {"in the ab plane": 0.15, "along c": 0.27}, "electron_density_of_states_mass_mₑ": 0.17, "effective_density_of_conduction_states_at_300_K_per_cm3": 1.8e+18, "conduction_bottom_at": "Γ", "distance_to_the_next_conduction_band_eV": 1.57, "hole_mass_mₑ": 0.67, "hole_masses_by_direction_mₑ": {"in the ab plane": 0.45, "along c": 41}, "hole_density_of_states_mass_mₑ": 2.2, "effective_density_of_valence_states_at_300_K_per_cm3": 8.3e+19, "valence_top_at": "Γ", "distance_to_the_next_valence_band_eV": 0.0}, "ground_state": {"method": "r²SCAN", "program": "dft", "energy_above_hull_meV_per_atom": 26, "magnetic_order": "none"}, "notes_on_the_results": {"notes": ["Two bands meet at the valence top, to within 5 meV.", "The gap of these bands, 0.35 eV, is well under HSE06's with spin–orbit coupling, 0.88, so a light band's mass is probably too light."], "on_the_method": {"known_error": "These bands' gap is far from HSE06's, which our tests don't cover, and a light band's mass can then be off by a factor of two or more."}}, "run_times": {"this_property": ["r²SCAN single point with band energies, 6 runs (5 atoms, 243 k-points): from 11 s (bands at 137 k-points) to 26 s (bands at 320 k-points) on 4 vCPUs (Intel Xeon), summing to 99 s.", "BoltzTraP2, band interpolation and Boltzmann transport (5 atoms, 3 bands, 392 irreducible k-points): 25 s on 4 vCPUs (AMD EPYC).", "Together these used 8.3 vCPU-minutes."]}}